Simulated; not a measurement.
{"formula": "Pd3As2S8", "space_group": "P-3m1", "property": "band gap under pressure", "method": {"name": "r²SCAN+rVV10, from cells of slightly less and more volume with the shape and atoms relaxed, at 0 K", "program": "dft", "known_error": "In our tests of r²SCAN on nine mostly stiff crystals without moments, the gap's dE/d ln V was on average 1.0 eV from the measured one and its dE/dP 7 meV per GPa, though a soft crystal's error per GPa can be many times that."}, "notes": ["Its molecules, chains or layers are only weakly bound to one another, so the modulus, and any slope per GPa, is rough.", "The remaining notes are on the crystal's structure and ground state.", "The gap in r²SCAN+rVV10 is typically 20 to 30% too narrow, by our tests."], "values": {"gap_slope_with_pressure_meV_per_GPa": -190, "gap_slope_with_log_volume_eV": 3.95, "least_direct_gap_slope_with_log_volume_eV": 3.71, "hydrostatic_bulk_modulus_GPa": 20.8}, "structure": {"cell": {"a": 6.901, "c": 7.436}, "sites": [["Pd", "3e", 0.5, 0, 0], ["As", "2d", "1/3", "2/3", 0.3429], ["S", "2d", "1/3", "2/3", 0.6177], ["S", "6i", 0.1751, 0.8249, 0.1769]], "relaxed_in": "r²SCAN+rVV10", "starting_structure": "a calculated one from the Open Quantum Materials Database"}, "ground_state": {"method": "r²SCAN+rVV10", "program": "dft", "energy_above_hull_meV_per_atom": 91, "band_gap_eV": 1.29, "magnetic_order": "none"}, "notes_on_the_results": {"notes": ["With 2% less and more volume (steps of 0.02 in ln V), and the shape and atoms relaxed, the pressure changes by +0.45 and −0.38 GPa, which is a bulk modulus of 20.8 GPa. Each 1% of volume changes a by 0.40% and c by 0.19%.", "The r²SCAN+rVV10 gap changes by −80 meV when squeezed and by +78 meV when stretched, so dE/d ln V is 3.95 eV and dE/dP is −190.2 meV per GPa.", "The least direct gap changes by −75 meV when squeezed and by +74 meV when stretched, so its dE/d ln V is 3.71 eV and its dE/dP is −178.4 meV per GPa."]}, "run_times": {"this_property": ["r²SCAN+rVV10 relaxation in a fixed cell, 5 runs (13 atoms, 144 k-points): from 7 s (1 step) to 17 s (5 steps) on 16 vCPUs (AMD EPYC), summing to 52 s.", "r²SCAN+rVV10 single point with band energies (13 atoms, 36 k-points, bands at 37 k-points): 8 s on 16 vCPUs (AMD EPYC).", "r²SCAN+rVV10 single point with band energies, 2 runs (13 atoms, 36 k-points, bands at 17 k-points): 12 s each on 4 vCPUs (AMD EPYC).", "Together these used 18 vCPU-minutes."]}}